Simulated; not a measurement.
{"formula": "Mg3ZnO4", "space_group": "Pm-3m", "property": "orbital make-up of the electronic states", "method": {"name": "r²SCAN, with Löwdin's projections of the states", "program": "our DFT code", "known_error": "In our tests on 61 crystals, our DFT code and VASP agreed within 0.05 eV on a centre and 1 point on a share nine times in ten, but another choice of orbitals often changes a share by 10 to 60% of itself, and typically moves a centre by 0.1 eV, or by 0.3 for an early metal's d and 0.7 for a metal's p."}, "notes": ["Our DFT code projects the states on free atoms' orbitals, made orthogonal by Löwdin's method, and our own script averages over energy, so counts and shares are approximate.", "A shell's centre is the mean energy of the middle 80% of its filled states, over all its element's atoms, and its marks are the means around their 10% and 90% points. Its count includes its share of the bonds, so a formally empty shell has one too.", "What a shell has below the lowest energy that is counted, as in the 2s bands of N, O and F, is left out, so its count can be short.", "In our tests against measurement (in arXiv:1505.05245 and arXiv:2007.11150), r²SCAN put the d states of Zn and Cd 1.6 to 3.2 eV too high.", "Energies are from the valence-band top, and states are counted down to −12 eV, or −17 for Zn 3d. A shell may have gaps between its marks, so its centre is a mean and needn't be a level. Weight in a distant band can pull a mark far out, and the centre too.", "The shares of the highest filled and the lowest empty state are means over any states that are degenerate with them. Those within 0.3 eV can differ, since a flatter band nearby can outweigh that state.", "The remaining notes are on the crystal's structure and ground state.", "The gap in r²SCAN is typically 20 to 30% too narrow, by our tests."], "caution": "Some of these results are doubtful; see the notes after them.", "structure": {"cell": {"a": 4.223}, "sites": [["Mg", "3c", 0, 0.5, 0.5], ["Zn", "1a", 0, 0, 0], ["O", "1b", 0.5, 0.5, 0.5], ["O", "3d", 0.5, 0, 0]], "relaxed_in": "r²SCAN", "starting_structure": "a calculated one from the Materials Project"}, "values": {"filled_shells": {"Zn 3d": {"electrons_per_atom": 9.9, "centre_eV": -4.98, "lower_mark_eV": -6.0, "upper_mark_eV": -2.8}, "O 2p": {"electrons_per_atom": 5.5, "centre_eV": -3.01, "lower_mark_eV": -5.6, "upper_mark_eV": -1.4}}, "shares_within_0.3_eV_of_the_valence_band_top_percent": {"O 2p": 76, "Zn 3d": 22, "the rest": 2}, "shares_within_0.3_eV_of_the_conduction_band_bottom_percent": {"O 2p": 4, "the rest": 96}, "shares_of_the_highest_filled_state_percent": {"O 2p": 76, "Zn 3d": 22, "the rest": 1}, "shares_of_the_lowest_empty_state_percent": {"the rest": 100}}, "ground_state": {"method": "r²SCAN", "program": "our DFT code", "energy_above_hull_meV_per_atom": 22, "magnetic_order": "none"}, "notes_on_the_results": {"notes": ["The rest of the states lies in shells that aren't named, such as most elements' outer s, or in no orbital, as between the atoms. At the conduction-band bottom it is so large that the named shells are a poor description. Most metals' empty p shells aren't projected on, so their neighbours' counts and shares take in part of that weight."]}, "run_times": {"this_property": ["Our DFT code, r²SCAN single point with density of states (8 atoms, 6×6×6 k-mesh, 13×13×13 k-mesh for the density of states): 7 s on 4 vCPUs (AMD EPYC)."]}}